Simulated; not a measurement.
{"formula": "YPdCu2Ga4", "space_group": "R-3m", "property": "orbital make-up of the electronic states", "method": {"name": "r²SCAN, with Löwdin's projections of the states", "program": "our DFT code", "known_error": "In our tests on 61 crystals, our DFT code and VASP agreed within 0.05 eV on a centre and 1 point on a share nine times in ten, but another choice of orbitals often changes a share by 10 to 60% of itself, and typically moves a centre by 0.1 eV, or by 0.3 for an early metal's d and 0.7 for a metal's p."}, "notes": ["Our DFT code projects the states on free atoms' orbitals, made orthogonal by Löwdin's method, and our own script averages over energy, so counts and shares are approximate.", "A shell's centre is the mean energy of the middle 80% of its filled states, over all its element's atoms, and its marks are the means around their 10% and 90% points. Its count includes its share of the bonds, so a formally empty shell has one too.", "Energies are from the Fermi level, and states are counted down to −12 eV, or −17 for Y 4d, Ga 4s and Ga 4p. A shell may have gaps between its marks, so its centre is a mean and needn't be a level. Weight in a distant band can pull a mark far out, and the centre too.", "Densities of states are of both spins, and are converged to about 5%, except beside narrow peaks and in dips. Those at the Fermi level are averaged over about 0.1 eV, so beside a steep edge they take in its tail.", "The rest of the states lies in shells that aren't named, such as most elements' outer s, or in no orbital, as between the atoms. Most metals' empty p shells aren't projected on, so their neighbours' counts and shares take in part of that weight.", "The d shell of Y is wide enough to take in part of the neighbours' states, so its weight in the filled states and at the Fermi level can be too high."], "structure": {"cell": {"a": 4.136, "c": 26.535}, "sites": [["Y", "3a", 0, 0, 0], ["Pd", "3b", 0, 0, 0.5], ["Cu", "6c", 0, 0, 0.2395], ["Ga", "6c", 0, 0, 0.1247], ["Ga", "6c", 0, 0, 0.4005]], "relaxed_in": "r²SCAN", "starting_structure": "a calculated one from the Alexandria database"}, "values": {"filled_shells": {"Y 4d": {"electrons_per_atom": 2.1, "centre_eV": -2.25, "lower_mark_eV": -6.6, "upper_mark_eV": -0.3}, "Pd 4d": {"electrons_per_atom": 9.3, "centre_eV": -3.73, "lower_mark_eV": -5.8, "upper_mark_eV": -2.0}, "Cu 3d": {"electrons_per_atom": 9.7, "centre_eV": -3.53, "lower_mark_eV": -4.5, "upper_mark_eV": -2.6}, "Ga 4s": {"electrons_per_atom": 1.1, "centre_eV": -6.85, "lower_mark_eV": -9.8, "upper_mark_eV": -2.0}, "Ga 4p": {"electrons_per_atom": 2.3, "centre_eV": -3.53, "lower_mark_eV": -8.1, "upper_mark_eV": -0.6}}, "states_at_the_fermi_level_per_eV_per_atom": 0.33, "mean_states_per_eV_per_atom_in_ranges_from_the_fermi_level": {"−1.5 to 0 eV": 0.41, "−0.3 to 0 eV": 0.35, "0 to 0.3 eV": 0.32, "0 to 1.5 eV": 0.23}, "shares_at_the_fermi_level_percent": {"Ga 4p": 49, "Y 4d": 25, "Pd 4d": 8, "Cu 3d": 7, "Ga 4s": 5, "the rest": 6}, "states_at_the_fermi_level_per_eV_per_atom_of_its_element": {"Y 4d": 0.66, "Pd 4d": 0.22, "Cu 3d": 0.094, "Ga 4s": 0.034, "Ga 4p": 0.33}}, "ground_state": {"method": "r²SCAN", "program": "our DFT code", "energy_above_hull_meV_per_atom": 103, "magnetic_order": "none"}, "notes_on_the_results": {"notes": ["Within 1.5 eV of the Fermi level the density of states, per eV and atom and averaged over about 0.1 eV, is highest (0.54) at −1.45 eV. Within 1.5 eV of the Fermi level it is lowest (0.18) at +1.00 eV."]}, "run_times": {"this_property": ["Our DFT code, r²SCAN single point with density of states (8 atoms, 10×10×10 k-mesh, 19×19×19 k-mesh for the density of states): 54 s on 16 vCPUs (Intel Xeon)."]}}